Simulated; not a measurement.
{"formula": "Cd4Al6MoO16", "space_group": "I-43m", "property": "Seebeck coefficient against doping and temperature", "of": {"carriers": "holes"}, "method": {"name": "Boltzmann equation at a constant relaxation time, on HSE06's bands with spin–orbit coupling, as our own script fitted them to its levels and r²SCAN's", "program": "The DFT code and BoltzTraP2 26.3.1", "known_error": "In our only tests with gaps over 1 eV in r²SCAN, on three oxides and TiCoSb, whose gaps reach 2.2 eV, it fell short of all 14 measured coefficients, typically by a third."}, "notes": ["BoltzTraP2 interpolated the bands from 34 k-points that symmetry leaves distinct, and misses further points near the edges by about 4 meV.", "Each mass is that of one parabolic band with as many holes and the same conductivity or Seebeck coefficient.", "While one sign of carrier conducts, the coefficient depends on how the relaxation time changes with energy, and not on its length. The second set of values has scattering in proportion to the density of states, which in doped crystals missed measurements by more, nearly always falling short, and sometimes had the wrong sign.", "Doping only moves the Fermi level in the static crystal's bands, which is crude at 10²¹ per cm³. Phonon drag and polarons are left out, and whether the crystal can be so doped or so heated isn't calculated.", "The remaining notes are on the crystal's structure and ground state.", "In a wide-gap oxide of Ti, V, Nb, Ta, Mo or W, the gap in r²SCAN is typically 0 to 15% below the measured edge of absorption, by our tests."], "caution": "Some of these results are doubtful; see the notes after them.", "structure": {"cell": {"a": 9.209}, "sites": [["Cd", "8c", 0.2504, 0.2504, 0.2504], ["Al", "12d", 0.25, 0.5, 0], ["Mo", "2a", 0, 0, 0], ["O", "8c", 0.1105, 0.1105, 0.1105], ["O", "24g", 0.1444, 0.1444, 0.5658]], "relaxed_in": "r²SCAN", "starting_structure": "a calculated one from the Materials Cloud three-dimensional crystals database, as copied in the data set Massive Atomic Diversity"}, "values": {"net_doping_per_cm3": [1e+18, 1e+19, 1e+20, 1e+21], "seebeck_coefficient_microvolt_per_K": {"300 K": [763, 565, 367, 170], "600 K": [830, 631, 433, 236], "900 K": [869, 670, 472, 274]}, "seebeck_coefficient_with_scattering_by_density_of_states_microvolt_per_K": {"300 K": [726, 528, 330, 139], "600 K": [812, 614, 416, 221], "900 K": [860, 661, 463, 267]}, "conductivity_over_relaxation_time_1e18_per_ohm_m_s": {"300 K": [0.004, 0.04, 0.4, 3.4], "600 K": [0.0022, 0.022, 0.21, 2.0], "900 K": [0.0015, 0.015, 0.15, 1.4]}, "fermi_level_below_the_valence_band_top_eV": {"300 K": [-0.18, -0.12, -0.06, 0.0], "600 K": [-0.42, -0.3, -0.18, -0.06], "900 K": [-0.67, -0.5, -0.32, -0.13]}, "conductivity_mass_in_electron_masses": {"300 K": [7.0, 7.0, 7.1, 8.3], "600 K": [13, 13, 13, 14], "900 K": [19, 19, 19, 20]}, "seebeck_mass_in_electron_masses": {"300 K": [8.1, 8.1, 8.0, 7.4], "600 K": [6.8, 6.8, 6.7, 6.5], "900 K": [6.1, 6.1, 6.1, 6.0]}, "highest_power_factor_over_relaxation_time_1e10_W_per_m_K2_s": {"300 K": 10, "600 K": 11, "900 K": 11}, "doping_at_that_power_factor_per_cm3": {"300 K": 8e+20, "600 K": 1e+21, "900 K": 1e+21}, "seebeck_coefficient_at_that_power_factor_microvolt_per_K": {"300 K": 193, "600 K": 236, "900 K": 274}, "gap_of_these_bands_eV": 4.74}, "ground_state": {"method": "r²SCAN", "program": "dft", "energy_above_hull_meV_per_atom": 39, "magnetic_order": "none"}, "notes_on_the_results": {"notes": ["The holes are so heavy that they may hop rather than move in bands, which the calculation assumes.", "The bands are r²SCAN's, corrected by a fit to HSE06's own levels at 32 k-points. Near the edges the fit misses a point that is left out of it by about 4 meV, on average.", "The bands have a gap of 4.74 eV, against a gap of 3.65 eV in r²SCAN with spin–orbit coupling.", "Within 0.3 eV of their top, the valence bands have maxima at N (6 valleys), at H (one valley, in one spin–orbit branch, 0.07 eV lower), at a point near k = (0.7, 0.3, 0.3) (8 valleys, in one spin–orbit branch, 0.11 eV lower), at a point near k = (0.77, 0.23, 0.23) (8 valleys, in one spin–orbit branch, 0.11 eV lower) and further off at other points. Here k is in the reciprocal axes of the conventional cell. Near the valence band's top the fit misses one of HSE06's own levels by 38 meV, so a valley there may be only the fit's, and the holes' masses and coefficients may be well off. Valleys with a barrier of under 15 meV between them count as one. Where the coupling parts the spins, a valley that is named for a point may lie beside it.", "The highest power factor is sought among the dopings of 10¹⁷ to 10²¹ per cm³ that give the coefficient the carriers' own sign, and leave the Fermi level within 0.5 eV of the gap. At 600 and 900 K it is still rising at one of those limits."]}, "run_times": {"this_property": ["r²SCAN+SOC single point with band energies, 5 runs (27 atoms, 3×3×3 k-mesh): from 11 s (bands at 7 k-points) to 52 s (bands at 39 k-points) on 16 vCPUs, summing to 2.2 min.", "Gaussian-process model of a hybrid's correction to the bands, 3 runs: 1 s each on 4 vCPUs (Intel Xeon), summing to 3 s.", "HSE06+SOC single point with band energies, 5 runs (27 atoms, 3×3×3 k-mesh, light settings): from 95 s to 6.7 min (both of those: bands at 5 k-points) on 32 vCPUs, summing to 19 min.", "BoltzTraP2, band interpolation and Boltzmann transport (27 atoms, 50 bands, 34 irreducible k-points): 8 s on 4 vCPUs (Intel Xeon).", "BoltzTraP2, band interpolation and search for valleys (27 atoms, 50 bands, 34 irreducible k-points): 3 s on 4 vCPUs (Intel Xeon).", "Together these used 11 vCPU-hours."]}}